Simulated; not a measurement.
{"formula": "CdS", "space_group": "P6_3mc", "property": "point defect", "of": {"defect": "Li on Cd's site"}, "method": {"name": "r²SCAN+rVV10 supercell at one k-point, searched from several starting structures in PBEsol, corrected for its size, and set against HSE06's band edges, with the energies of the states that are stable or nearly so from a larger supercell of 96 atoms", "program": "VASP 6.6.1, with our DFT code for the band edges and the permittivity, and pydefect 0.10.1 for the correction", "known_error": "Twenty-four acceptors' levels were 0.26 eV from measured ones on average, and mostly too deep; formation energies were 0.5 eV off for Schottky and Frenkel pairs, nearly all in halides, and a like calculation of neutral oxygen vacancies was 0.8 eV off; those tests had no larger supercell, with which 21 acceptors' error fell from 0.22 to 0.16 eV."}, "notes": ["Charges from +1 to −1 were calculated, in a supercell of 48 atoms whose images lie 10.7 Å apart. There, at one mean-value k-point, away from Γ, VASP relaxed ten defect structures with PBEsol, and then, with r²SCAN+rVV10, the best at each charge that the defect held. A relaxation stops, often at its first step in the second functional, once it is predicted to gain under 4 meV more in the first or 8 meV in the second, and that gain is counted. One that runs out of steps may have up to 50 meV left. The size correction (after Kumagai and Oba) uses a static permittivity of 8.5 to 9.1 by axis.", "This Li has no valence electron left to give once the defect's charge is −1, so at +1 the further holes are on the host's atoms, some of which may have formed a new bond. Only the nearest neighbours are listed, so longer bonds may be left out.", "The remaining notes are on the crystal's structure and ground state.", "The gap in r²SCAN+rVV10 is typically 20 to 30% too narrow, by our tests."], "caution": "Some of these results are doubtful; see the notes after them.", "values": {"host_band_gap_eV": 2.23, "stable_charges": [1, -1], "further_charges_may_be_stable": true, "transition_levels": [{"charges": "+1/-1", "above_valence_band_eV": 0.23, "below_conduction_band_eV": 2.0}], "formation_energy_with_fermi_level_at_valence_band_top_eV": {"+1": 1.05, "-1": 1.51}, "formation_energy_with_fermi_level_in_mid_gap_eV": 0.39, "growth_for_these_energies": {"favours_the_defect": "most", "chemical_potentials_from_elements_at_0_K_eV": {"Li": -2.27, "Cd": -1.57}, "in_equilibrium_with": ["elemental S", "solid Li₂S from the Materials Project"]}}, "structure": {"cell": {"a": 4.145, "c": 6.733}, "sites": [["Cd", "2b", "1/3", "2/3", 0], ["S", "2b", "1/3", "2/3", 0.377]], "relaxed_in": "r²SCAN+rVV10", "starting_structure": "a measured one from the Crystallography Open Database"}, "ground_state": {"method": "r²SCAN+rVV10", "program": "our DFT code", "energy_above_hull_meV_per_atom": 0, "magnetic_order": "none"}, "notes_on_the_results": {"notes": ["Aligned by the mean electrostatic potential, HSE06's valence-band top lies 0.37 eV below r²SCAN+rVV10's, and its conduction-band bottom 0.26 eV above r²SCAN+rVV10's, whose gap is 1.60 eV with the supercell's settings. Unless it is said below, a deep level stays put while those edges move, so its depth changes by that edge's shift.", "With r²SCAN+rVV10, VASP also relaxed the states that are stable or nearly so in a larger supercell, of 96 atoms whose images lie 13.5 Å apart, and corrected them likewise. That changed their energies by +0.07 eV at +1, +0.07 eV at 0 with the hole trapped, −0.06 eV at 0 with the hole trapped in another way and −0.01 eV at −1. The results include those changes, while the structures and any other state's energy are the first cell's. Counting from the valence-band top, the first cell alone gave (+1/−1) at 0.27 eV.", "The level (+1/−1) takes more than one electron at once, but there the charge 0 lies 0.09 eV higher by a hydrogen-like estimate, so near that a negative U isn't shown.", "At a charge of −1, it has 4 S at 2.44 Å, where Cd had 4 S at 2.53 Å. At a charge of +1, it has 4 S at 2.29 to 2.42 Å, where Cd had 4 S at 2.53 Å, and lies 0.5 Å off the site, and 2 S atoms have moved 1.0 Å off their sites.", "With the Fermi level less than 0.72 eV below the conduction-band bottom its energy is below zero, so it would form until it had pushed the Fermi level back."]}, "run_times": {"this_property": ["Our DFT code, r²SCAN single point, 2 runs (4 atoms): 6 s (144 k-points) and 8 s (486 k-points) on 4 vCPUs (AMD EPYC).", "Our DFT code, r²SCAN single point with band energies, 3 runs (4 atoms): from 5 s (144 k-points, bands at 3 k-points) to 6 s (245 k-points, bands at 4 k-points) on 4 vCPUs (AMD EPYC), summing to 17 s.", "Our DFT code, HSE06 single point (4 atoms, 144 k-points): 10 s on 16 vCPUs (AMD EPYC).", "Our DFT code, r²SCAN DFPT Γ-point phonons, permittivity and Born charges with their ground state (4 atoms, 196 k-points, 600-point k-mesh for the density and further k-points of its own for the field's response): 61 s on 4 vCPUs (AMD EPYC).", "pydefect, finite-size charge corrections, 19 runs: 2 to 4 s each on 4 vCPUs (Intel Xeon), summing to 44 s.", "Its runs, timed or not, include those on the perfect crystal, and any on an element, but not those behind its hull of competing phases."]}}